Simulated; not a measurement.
{"formula": "GeSi2O6", "space_group": "C2/c", "property": "point defect", "of": {"defect": "Al on Ge's site"}, "method": {"name": "DD-RSH-CAM supercell at one k-point, with the atoms held where r²SCAN left them after a search in PBEsol, and corrected for its size", "program": "VASP 6.6.1, with our DFT code for the band gap and the permittivities, and pydefect 0.10.1 for the correction", "known_error": "Four deep acceptors' levels were 0.4 to 1.2 eV deeper than measured."}, "notes": ["Charges from +1 to −1 were calculated, in a supercell of 72 atoms whose images lie 10.5 Å apart. There, at one mean-value k-point, away from Γ, VASP relaxed eight defect structures with PBEsol, and then, with r²SCAN, the best at each charge that the defect held. A relaxation stops, often at its first step in the second functional, once it is predicted to gain under 4 meV more in the first or 8 meV in the second, and that gain is counted. One that runs out of steps may have up to 50 meV left. The size correction (after Kumagai and Oba) uses a static permittivity of 3.7 to 5.1 by axis.", "Only the nearest neighbours are listed, so longer bonds may be left out.", "In our tests on nine oxides of Zn, Cd or main-group metals, DD-RSH-CAM's gap was always wider than the measured one, by 0.7 eV on average. So this gap may be too wide, and levels may lie nearer one edge or both than is given.", "The remaining notes are on the crystal's structure and ground state.", "The gap in r²SCAN is typically 20 to 30% too narrow, by our tests."], "caution": "Some of these results are doubtful; see the notes after them.", "structure": {"cell": {"a": 10.458, "b": 10.718, "c": 5.202, "beta": 120.38}, "sites": [["Ge", "4e", 0, 0.2088, 0.25], ["Si", "8f", 0.2117, 0.4201, 0.2928], ["O", "8f", 0.1145, 0.1161, 0.5543], ["O", "8f", 0.1092, 0.297, 0.1539], ["O", "8f", 0.1745, 0.4807, 0.5319]], "relaxed_in": "r²SCAN", "starting_structure": "a calculated one from the Alexandria database"}, "values": {"host_band_gap_eV": 9.83, "stable_charges": [0, -1], "further_charges_may_be_stable": true, "transition_levels": [{"charges": "0/-1", "above_valence_band_eV": 3.42, "below_conduction_band_eV": 6.41}]}, "ground_state": {"method": "r²SCAN", "program": "our DFT code", "energy_above_hull_meV_per_atom": 42, "magnetic_order": "none"}, "notes_on_the_results": {"notes": ["VASP then ran DD-RSH-CAM on three of the defect's structures and on the perfect cell, with the atoms held. Those are the states that were stable in r²SCAN or might become so, and the hybrid hasn't tested any other charge. The valence-band top is the perfect cell's highest level, moved by r²SCAN's step from its k-point to the true top, and the gap of 9.8 eV is DD-RSH-CAM's by our DFT code. DD-RSH-CAM's share of exact exchange falls from 100% at short range to 42% at long range, which is the inverse of the crystal's electronic permittivity, and is half way between at 0.4 Å.", "As the Fermi level rises through the gap, the defect's charge goes from 0 to −1. (0/−1) lies 3.42 eV above the valence-band top and 6.41 eV below the conduction-band bottom. No positive state was found to be stable in the gap (but no starting structure put a second hole into the first one's distortion).", "Counting from the valence-band top, the study from r²SCAN's energies, in HSE06's gap of 6.6 eV, has (0/−1) at 2.50 eV. That puts (0/−1) 4.13 eV below HSE06's conduction-band bottom. That study's energy at a charge of 0 isn't plain r²SCAN's, whose self-interaction tends to spread a carrier. The trapped hole's energy is taken from its orbital, as calculated in the same structure without that carrier.", "At a charge of −1, it has 4 O at 1.74 Å, where Ge had 4 O at 1.74 Å. At a charge of 0, with one unpaired electron and 76% of the atoms' spin on one O, it has 4 O at 1.70 to 1.81 Å, where Ge had 4 O at 1.74 Å.", "At a charge of 0, DD-RSH-CAM leaves a force of 1.7 eV/Å, net of any in the perfect cell, on an atom, so that state might gain up to some tenths of an eV by relaxing. With self-interaction taken out, the study in r²SCAN traps a hole 2.50 eV from the valence-band top, at a charge of 0. Methods can differ by half an eV or more on such a carrier, even on one structure.", "At a charge of +1 at least one starting structure didn't settle, or rearranged the whole cell, and is left out.", "The remaining notes are on the crystal's structure and ground state.", "The crystal's relaxation moved far from the starting structure."]}, "run_times": {"this_property": ["Our DFT code, r²SCAN DFPT permittivity and Born charges with their ground state (18 atoms, 45 k-points, further k-points of its own for the field's response): 19 s on 16 vCPUs (AMD EPYC).", "Our DFT code, RPA@r²SCAN dielectric matrix at one q-point with its ground state (18 atoms, 3 k-points, 1,049 empty bands, 150 eV screening cutoff): 31 s on 16 vCPUs (Intel Xeon).", "Our DFT code, DD-RSH-CAM single point (18 atoms, 24 k-points): 40 s on 16 vCPUs (Intel Xeon).", "Our DFT code, r²SCAN single point (18 atoms, 45 k-points): 8 s on 4 vCPUs (Intel Xeon 6975P-C).", "Our DFT code, HSE06 single point (18 atoms, 24 k-points): 36 s on 16 vCPUs (AMD EPYC).", "Our DFT code, r²SCAN single point with band energies (18 atoms, 90 k-points, bands at 4 k-points): 16 s on 4 vCPUs (AMD EPYC).", "Our DFT code, r²SCAN DFPT Γ-point phonons, permittivity and Born charges with their ground state (18 atoms, 45 k-points, further k-points of its own for the field's response): 29 s on 16 vCPUs (AMD EPYC).", "pydefect, finite-size charge corrections, 17 runs: 2 to 3 s each on 4 vCPUs (Intel Xeon), summing to 36 s.", "Its runs, timed or not, include those on the perfect crystal, and the semilocal search for the defect's structures."]}}